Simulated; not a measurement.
{"formula": "Rb2PaOs3O12", "space_group": "C2", "property": "Mössbauer parameters", "of": {"nucleus": "189Os"}, "method": {"name": "r²SCAN", "program": "dft", "known_error": "These runs use the DFT code's usual PAW data, as the ground state did."}, "notes": ["The parameters are for atoms at rest. Velocities are for the γ ray of 36.2 keV. The coupling is eQVzz, for the ground level's tabulated quadrupole moment Q of +860 mb (Stone, IAEA, INDC(NDS)-0833, 2021). A site's number counts its element's sites in the structure's order.", "The hyperfine field rests on the calculated magnetic order, leaves out its orbital and dipolar parts, which can be as large, and isn't given as a value. It has hardly been tested at this nucleus, and may be several times off.", "The isomer shift is against a source of ¹⁸⁹Ir, from the density at the nucleus by a straight line that is fitted to the measured shifts of 5 sites. So few sites, none of them in an alloy, make the known error itself unsure, and three of them are complex ions, which we calculated in salts of our own choice. We haven't compared this nucleus's calculated couplings with measured ones.", "Spin–orbit coupling is left out, which can move the gradients at and beside Pa and Os. In our tests it moved some heavy elements' by next to nothing, and Bi's in Bi₂Se₃ by over half.", "The gradients are those of the magnetic state, whose order, uneven filling of the orbitals or slight distortion can give a site a gradient or an asymmetry that the structure's symmetry forbids.", "The gradient at Os depends on how its open d shell is filled, which spin–orbit coupling, left out here, can change. In our tests on four salts of Fe with nearly degenerate d orbitals, the splittings were mostly 1.6 to 3 times too large.", "Where the asymmetry is near 1, the signs and Vzz's axis say little.", "The remaining notes are on the crystal's structure and ground state.", "Few compounds of Pa have been made, so a missing competing phase is likelier than usual.", "Without a U, r²SCAN can turn an insulating oxide or halide with moments into a metal.", "The magnetic orders were compared without spin–orbit coupling, which is strong on Os, and can change which is lowest.", "r²SCAN can give a metal moments that are too large, or that the real one lacks, and can choose the wrong order."], "values": {"sites": {"Os1": {"isomer_shift_mm_per_s": -0.63, "quadrupole_coupling_mm_per_s": -6.55, "Vzz_1e21_V_per_m2": -9.19, "asymmetry": 0.87, "Vzz_axis": "at 48° to its shortest bond (to O)", "contact_hyperfine_field_T": null}, "Os2": {"isomer_shift_mm_per_s": -0.57, "quadrupole_coupling_mm_per_s": -10.32, "Vzz_1e21_V_per_m2": -14.5, "asymmetry": 0.4, "Vzz_axis": "at 26° to its shortest bond (to O)", "contact_hyperfine_field_T": null}}, "mean_isomer_shift_mm_per_s": -0.59}, "structure": {"cell": {"a": 12.458, "b": 7.231, "c": 7.52, "beta": 123.75}, "sites": [["Rb", "4c", 0.1127, 0, 0.8518], ["Pa", "2a", 0, 0.4912, 0], ["Os", "2b", 0, 0.4865, 0.5], ["Os", "4c", 0.249, 0.2391, 0.4996], ["O", "4c", 0.0781, 0.489, 0.8032], ["O", "4c", 0.1112, 0.2881, 0.5324], ["O", "4c", 0.1166, 0.6704, 0.5322], ["O", "4c", 0.1349, 0.2749, 0.1947], ["O", "4c", 0.1354, 0.705, 0.1949], ["O", "4c", 0.1982, 0.9875, 0.4683]], "relaxed_in": "r²SCAN", "starting_structure": "a calculated one from the Alexandria database"}, "ground_state": {"method": "r²SCAN", "program": "dft", "energy_above_hull_meV_per_atom": 28, "magnetic_order": "antiferromagnetic"}, "notes_on_the_results": {"notes": ["At Os1 the calculation gives a contact hyperfine field of size 53.3 T.", "At Os2 the calculation gives a contact hyperfine field of size 55.6 T.", "By Löwdin's projections in the DFT code, Os1's d orbitals hold 5.65 electrons, and dxy + dx²−y² − (dxz + dyz)/2 − dz² is −0.12, with z along the axis of Vzz; Os2's d orbitals hold 5.66 electrons, and dxy + dx²−y² − (dxz + dyz)/2 − dz² is −0.13, with z along the axis of Vzz. These counts move charge from anions to cations, so they compare only between sites with like neighbours, and to about 0.03 electron. A positive imbalance makes Vzz more positive, but uneven p orbitals, which aren't counted, often outweigh it.", "The remaining notes are on the crystal's structure and ground state.", "The crystal's relaxation began in space group R-3m with 18 atoms in the primitive cell, and didn't keep that symmetry.", "Against the structure on which the magnetic orders were first compared, the lowest one's relaxation shifts atoms by up to 0.10 Å."]}, "run_times": {"this_property": ["r²SCAN single point with electric field gradients (36 atoms, 200 k-points, spin-polarised): 92 s on 16 vCPUs (AMD EPYC).", "r²SCAN single point with electric field gradients on a coarser k-mesh as a check (36 atoms, 96 k-points, spin-polarised): 2.0 min on 16 vCPUs (Intel Xeon).", "r²SCAN single point (36 atoms, 168 k-points, spin-polarised): 7.1 min on 16 vCPUs (Intel Xeon).", "Together these used 2.8 vCPU-hours."]}}